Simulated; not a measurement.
{"formula": "SrZn2AsN", "space_group": "Cmcm", "property": "spin–orbit splittings at the band edges", "method": {"name": "r²SCAN with spin–orbit coupling", "program": "dft", "known_error": "In our tests on 11 semiconductors with no atom heavier than tellurium, r²SCAN's split-off energies were typically 5% under the measured ones (in Carrier and Wei, arXiv:cond-mat/0403409), while its gaps are usually too narrow, and its spin splittings have had only one test against measurement (Sakano et al., arXiv:1205.3005)."}, "notes": ["The bands, and so the gap, were made self-consistent with spin–orbit coupling, with no atom moved.", "The crystal has an inversion, which with time reversal keeps every level twofold, so no band's spins are split.", "Coordinates of k are in the reciprocal axes of the conventional cell."], "caution": "The crystal's structure or ground state is in some doubt; see the notes after the results.", "values": {"r²SCAN_gap_without_the_coupling_eV": 0.29, "r²SCAN_gap_with_the_coupling_eV": 0.27, "valence_top_at": "Γ", "conduction_bottom_at": "near k = (0.49, 0.01, 0.47)", "valence_spin_splitting_meV": 0, "valence_spin_splitting_coefficient_α_eV_Å": 0, "conduction_spin_splitting_meV": 0, "conduction_spin_splitting_coefficient_α_eV_Å": 0}, "structure": {"cell": {"a": 3.914, "b": 12.278, "c": 7.298}, "sites": [["Sr", "4c", 0, 0.4609, 0.25], ["Zn", "8f", 0, 0.1503, 0.0591], ["As", "4c", 0, 0.7319, 0.25], ["N", "4a", 0, 0, 0]], "relaxed_in": "r²SCAN", "starting_structure": "a calculated one from the Alexandria database"}, "ground_state": {"method": "r²SCAN", "program": "dft", "energy_above_hull_meV_per_atom": 48, "magnetic_order": "none"}, "notes_on_the_results": {"notes": ["Without the coupling, neither edge is a threefold level that lies clear of the other bands, so no split-off energy is given.", "The remaining notes are on the crystal's structure and ground state.", "In r²SCAN, a gap as narrow as this crystal's is often half the real one, or less."]}, "run_times": {"this_property": ["r²SCAN+SOC single point with band energies (10 atoms, 96 k-points, with a search for the band edges over many further k-points): 16 s on 16 vCPUs (AMD EPYC)."]}}